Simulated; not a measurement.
{"formula": "CdZnSe2", "space_group": "P-4m2", "property": "point defect", "of": {"defect": "Ni on Zn's site"}, "method": {"name": "HSE06 supercell at one k-point, with the atoms held where r²SCAN+rVV10 left them after a search in PBEsol, and corrected for its size", "program": "VASP 6.6.1, with our DFT code for the band gap and the permittivities, and pydefect 0.10.1 for the correction", "known_error": "Twelve levels of V to Ni in five semiconductors, none an oxide or halide, lay 0.2 eV too near the valence band on average and up to 0.75."}, "notes": ["Charges from +4 to −2 were calculated, in a supercell of 48 atoms whose images lie 11.0 Å apart. There, at one mean-value k-point, away from Γ, VASP relaxed 29 defect structures with PBEsol, and then, with r²SCAN+rVV10, the best at each charge that the defect held. A relaxation stops, often at its first step in the second functional, once it is predicted to gain under 4 meV more in the first or 8 meV in the second, and that gain is counted. One that runs out of steps may have up to 50 meV left. The size correction (after Kumagai and Oba) uses a static permittivity of 9.6 to 9.8 by axis.", "Where Ni has a partly filled d or f shell, its levels are less sure, since its structures and spins are r²SCAN's, and a hybrid too can misplace such a shell.", "An electron that might trap itself beside it wasn't sought. Only the nearest neighbours are listed, so longer bonds may be left out.", "The remaining notes are on the crystal's structure and ground state.", "The gap in r²SCAN+rVV10 is typically 20 to 30% too narrow, by our tests."], "caution": "Some of these results are doubtful; see the notes after them.", "values": {"host_band_gap_eV": 1.84, "stable_charges": [0, -1], "transition_levels": [{"charges": "0/-1", "above_valence_band_eV": 1.79, "below_conduction_band_eV": 0.05}]}, "structure": {"cell": {"a": 4.125, "c": 5.939}, "sites": [["Cd", "1a", 0, 0, 0], ["Zn", "1c", 0.5, 0.5, 0.5], ["Se", "2g", 0, 0.5, 0.2739]], "relaxed_in": "r²SCAN+rVV10", "starting_structure": "a calculated one from the Materials Project"}, "ground_state": {"method": "r²SCAN+rVV10", "program": "our DFT code", "energy_above_hull_meV_per_atom": 14, "magnetic_order": "none"}, "notes_on_the_results": {"notes": ["VASP then ran HSE06 on three of the defect's structures and on the perfect cell, with the atoms held. Those are the states that were stable in r²SCAN or might become so, and the hybrid hasn't tested any other charge. The valence-band top is the perfect cell's highest level, moved by r²SCAN's step from its k-point to the true top, and the gap of 1.8 eV is HSE06's by our DFT code.", "As the Fermi level rises through the gap, the defect's charge goes from 0 to −1. (0/−1) lies 1.79 eV above the valence-band top and 0.05 eV below the conduction-band bottom. No positive state was found to be stable in the gap (though the crossing (+1/0) lies only 0.28 eV inside the valence band).", "Counting from the valence-band top, the study from r²SCAN+rVV10's energies, in the same gap, has (+1/0) at 0.19 eV; (0/−1) at 1.76 eV.", "At a charge of 0, with two unpaired electrons and 87% of the atoms' spin on one Ni, it has 4 Se at 2.39 to 2.43 Å, where Zn had 4 Se at 2.46 Å. At a charge of −1, with one unpaired electron and 96% of the atoms' spin on one Ni, it has 4 Se at 2.37 to 2.41 Å, where Zn had 4 Se at 2.46 Å.", "The level (0/−1) lies so near the conduction-band bottom that the charge −1 may not be stable.", "The remaining notes are on the crystal's structure and ground state.", "Another structure of this formula, one built by analogy in space group I-42d, lies 10 meV per atom below the crystal."]}, "run_times": {"this_property": ["Our DFT code, r²SCAN single point, 2 runs (4 atoms): 8 s (96 k-points) and 8 s (392 k-points) on 4 vCPUs (AMD EPYC).", "Our DFT code, r²SCAN single point with band energies, 3 runs (4 atoms): from 6 s (96 k-points, bands at 3 k-points) to 13 s (245 k-points, bands at 4 k-points) on 4 vCPUs, summing to 28 s.", "Our DFT code, HSE06 single point (4 atoms, 245 k-points): 20 s on 16 vCPUs (AMD EPYC).", "Our DFT code, r²SCAN DFPT Γ-point phonons, permittivity and Born charges with their ground state (4 atoms, 216 k-points, 1,000-point k-mesh for the density and further k-points of its own for the field's response): 3.3 min on 4 vCPUs (Intel Xeon).", "pydefect, finite-size charge corrections, 35 runs: 2 to 3 s each on 4 vCPUs, summing to 88 s.", "Its runs, timed or not, include those on the perfect crystal, and the semilocal search for the defect's structures."]}}